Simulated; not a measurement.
{"formula": "C5H6N2", "space_group": "P2_12_12_1", "property": "relaxed structure and formation energy", "method": {"name": "r²SCAN+rVV10", "program": "dft", "known_error": "On molecular and organic crystals with hydrogen in our tests, none with a Hubbard U, it put 14 formation energies 0.1 eV per atom below their measured enthalpies, and made volumes 5% too small, on average. Its competing phases and elements may have used any of our builds. Put on one zero, their energies agreed within 0.13 meV per atom in nine of ten, but about one magnetic run in fifty ended in another state."}, "notes": ["The hull is built from a list of measured and predicted phases of these elements, in the same method. Most of those were relaxed by a learned potential and then loosely by DFT, which in a few left the potential's cell as it was.", "The formation energy leaves out zero-point energy, which matters with so much hydrogen, and in our tests those of compounds rich in N–H bonds lay 0.06 to 0.19 eV per atom below their measured enthalpies.", "The cohesive energy is relative to free atoms, and not to free molecules.", "An organic compound can lie far above the hull and still keep, since its bonds change only over high barriers.", "The groups are judged by their atoms' distances, and leave out bonds to metals.", "A label such as C1 counts that element's sites, in the structure's order.", "The formation energy is relative to graphite, H₂ molecules and N₂ molecules.", "Our list of phases has no other structure of this formula, so none was compared.", "In a crystal of molecules, the gap in r²SCAN+rVV10 was typically 35 to 45% narrower than by G₀W₀ in our tests."], "values": {"formation_energy_eV_per_atom": -0.071, "energy_above_hull_meV_per_atom": 154, "cohesive_energy_eV_per_atom": 4.85, "band_gap_eV": 3.78, "gap_is_direct": true, "least_direct_gap_eV": 3.78, "density_g_per_cm3": 1.39, "volume_Å3_per_atom": 8.62, "magnetic_order": "none", "covalent_groups_of_non_metals_per_formula_unit": {"C5H6N2": 1}, "dimensions_of_bonding": 0, "is_polar": false, "nearest_neighbours_Å": {"H–N": 1.01, "C–H": 1.08, "C–N": 1.34}, "neighbours": {"C1": "1 N at 1.35 Å and 2 C at 1.41 Å", "C2 and C5": "1 H at 1.08 Å and 2 C at 1.38 to 1.41 Å (C–C–C 119°)", "C3 and C4": "1 H at 1.09 Å, 1 N at 1.34 Å and 1 C at 1.38 Å (N–C–C 124°)", "H1": "1 N at 1.03 Å, facing 1 N at 1.91 Å (N–H···N 169°)", "H2, H3, H4 and H5": "1 C at 1.08 to 1.09 Å", "H6": "1 N at 1.01 Å, facing 1 N at 3.03 Å (N–H···N 117°, beyond van der Waals contact)", "N1": "2 H at 1.01 and 1.03 Å (118° apart) and 1 C at 1.35 Å", "N2": "2 C at 1.34 Å (116° apart)"}, "lowest_mixture_of_other_formulas": [{"formula": "NH3", "space_group": "P2_13", "share_of_atoms": 0.615, "formation_energy_eV_per_atom": -0.365, "structure_is_from": "the Materials Project"}, {"formula": "C", "share_of_atoms": 0.385}], "energy_above_that_mixture_meV_per_atom": 154}, "measured": ["The calculation began from the structure of COD 2205643 (doi:10.1107/S1600536805010433).", "Measured: volume 9.18 Å³/atom (150 K, diffraction)."], "structure": {"cell": {"a": 5.385, "b": 7.012, "c": 11.877}, "sites": [["C", "4a", 0.0238, 0.0422, 0.0309], ["C", "4a", 0.062, 0.6375, 0.372], ["C", "4a", 0.0777, 0.1301, 0.2255], ["C", "4a", 0.126, 0.0548, 0.6432], ["C", "4a", 0.2506, 0.9432, 0.0415], ["H", "4a", 0.0102, 0.5011, 0.639], ["H", "4a", 0.0474, 0.6326, 0.8478], ["H", "4a", 0.0111, 0.2044, 0.3], ["H", "4a", 0.173, 0.135, 0.4709], ["H", "4a", 0.2348, 0.7167, 0.3731], ["H", "4a", 0.2517, 0.6283, 0.5754], ["N", "4a", 0.1026, 0.5423, 0.5671], ["N", "4a", 0.2054, 0.9626, 0.7355]], "relaxed_in": "r²SCAN+rVV10", "before_relaxation": {"source": "a measured one from the Crystallography Open Database", "space_group": "P2_12_12_1", "cell": {"a": 5.514, "b": 7.187, "c": 12.046}, "sites": [["C", "4a", 0.0307, 0.0432, 0.0343], ["C", "4a", 0.0533, 0.6381, 0.3708], ["C", "4a", 0.0811, 0.1318, 0.2255], ["C", "4a", 0.1308, 0.0515, 0.6463], ["C", "4a", 0.2497, 0.9458, 0.0461], ["H", "4a", 0.02, 0.507, 0.6301], ["H", "4a", 0.023, 0.617, 0.844], ["H", "4a", 0.026, 0.205, 0.2945], ["H", "4a", 0.191, 0.126, 0.4832], ["H", "4a", 0.204, 0.708, 0.372], ["H", "4a", 0.228, 0.624, 0.5703], ["N", "4a", 0.0935, 0.5429, 0.5632], ["N", "4a", 0.2073, 0.9593, 0.7371]]}}, "notes_on_the_results": {"notes": ["DFT reaches this structure both by itself and after a learned potential has taken the relaxation's first steps. No distortion of lower symmetry was looked for, except any that an order of spins or orbitals brings, so the crystal may be unstable against one.", "Its volume ends 6% smaller than in the measured structure from which it began. The calculation leaves out thermal and zero-point expansion.", "The strongest bonds, judged by their lengths, form separate C₅H₆N₂ groups, and the shortest contact between those is H–N at 1.91 Å. Between atoms other than H it is N–N at 2.93 Å.", "The relaxed crystal is itself among the listed phases, and the Materials Project or the COD lists a sample in its space group.", "No moments survive from a start with parallel spins.", "The band gap is direct, at a point near k = (0.39, 0.24, 0). The valence bands are as high at the zone-boundary point k = (0.5, 0.5, 0), to within 0.01 eV. Here k is in the reciprocal axes of the conventional cell."]}, "run_times": {"relaxation_and_ground_state": ["The learned potential PET-MAD, first guess at the structure, which DFT may not use (52 atoms): 18 s on 4 vCPUs (Intel Xeon).", "r²SCAN+rVV10 single point, 2 runs (52 atoms, spin-polarised): 14 s (16 k-points) and 14 s (24 k-points) on 16 vCPUs (AMD EPYC).", "r²SCAN+rVV10 relaxation, 4 runs (52 atoms): from 14 s (18 k-points, 7 steps) to 27 s (16 k-points, 13 steps) on 16 vCPUs (AMD EPYC), summing to 79 s.", "r²SCAN+rVV10 single point with band energies, 3 runs (52 atoms, 24 k-points): from 18 s (bands at 37 k-points) to 20 s (bands at 62 k-points) on 16 vCPUs (AMD EPYC), summing to 57 s.", "Together these used 45 vCPU-minutes."]}}